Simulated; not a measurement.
{"material": "amorphous Hf₇₀Al₂₁Ti₉ oxide", "nominal_atomic_percent": {"Al": 7.25, "Hf": 24.18, "O": 65.46, "Ti": 3.11}, "how_its_cells_were_made": "The learned potential PET-MAD-S 1.6 cooled 6 melts of about 100 atoms (starting temperature 4200 to 4400 K) at 92 to 98 K/ps, with its pressure corrected to DFT's, to 45% of their starting temperature, and then to 300 K in a few ps. VASP, in r²SCAN+rVV10 without spin, then relaxed each glass's atoms and volume at 0 K. Springs kept the hot anions from pairing. So fast a quench leaves more disorder than a real glass has, and the composition may really crystallise or unmix.", "cell": "Number 1 of 6. One cell's values scatter about the glass's.", "atoms_in_the_cell": {"Al": 8, "Hf": 24, "O": 66, "Ti": 3}, "structure": {"method": "A learned potential's quench, last relaxed in r²SCAN+rVV10 by our DFT code.", "cubic_cell_side_angstrom": 10.834, "positions_angstrom": {"Al": [[7.75, 2.49, 5.32], [2.37, 6.56, 10.05], [2.78, 6.77, 4.38], [10.25, 7.85, 10.61], [5.28, 6.05, 2.92], [0.63, 10.13, 3.64], [4.75, 1.48, 6.38], [9.19, 3.97, 1.17]], "Hf": [[7.55, 0.34, 7.98], [4.99, 9.58, 5.53], [4.89, 8.64, 1.85], [7.56, 7.03, 8.65], [7.96, 3.42, 8.71], [0.44, 2.09, 2.58], [1.77, 8.94, 6.94], [10.55, 5.66, 7.94], [6.64, 5.25, 0.25], [0.8, 3.39, 10.05], [7.49, 6.07, 5.69], [1.11, 5.62, 1.64], [8.16, 10.6, 2.99], [1.75, 9.47, 0.76], [1.5, 3.21, 6.0], [10.54, 1.18, 7.61], [10.23, 4.82, 4.25], [3.61, 3.41, 1.09], [10.06, 0.5, 10.83], [4.26, 8.96, 9.4], [4.72, 4.14, 5.18], [8.47, 7.15, 2.72], [4.36, 6.94, 6.95], [9.58, 8.65, 5.9]], "O": [[0.57, 9.43, 5.27], [8.73, 9.0, 4.06], [10.55, 4.85, 0.37], [1.4, 10.76, 7.61], [5.99, 2.63, 5.69], [8.28, 10.74, 0.92], [3.31, 5.59, 5.66], [1.34, 5.3, 9.12], [4.05, 7.28, 3.26], [7.27, 7.27, 10.6], [1.58, 2.7, 7.94], [0.17, 1.82, 5.83], [6.96, 8.79, 2.13], [10.09, 0.33, 3.11], [5.73, 5.31, 6.5], [2.8, 2.56, 10.28], [9.58, 6.98, 9.26], [7.61, 9.44, 9.19], [0.31, 4.86, 6.17], [0.19, 7.63, 7.1], [1.53, 5.94, 3.58], [0.01, 9.49, 10.31], [0.59, 1.35, 9.54], [3.37, 8.01, 0.12], [9.15, 8.17, 1.08], [5.48, 6.61, 1.31], [8.02, 5.34, 1.7], [2.85, 5.37, 0.49], [0.99, 3.45, 4.05], [6.11, 0.05, 6.52], [1.01, 7.25, 0.26], [3.41, 10.06, 1.83], [9.05, 1.1, 9.17], [8.49, 2.07, 6.9], [6.78, 6.36, 3.78], [9.32, 10.35, 6.98], [4.03, 1.24, 7.96], [2.87, 10.37, 9.86], [8.3, 4.2, 5.02], [1.78, 0.67, 3.59], [6.63, 1.94, 8.67], [9.27, 6.68, 4.83], [7.96, 7.82, 6.8], [5.58, 9.46, 0.05], [1.55, 3.53, 1.56], [0.97, 0.49, 1.13], [8.03, 3.63, 10.7], [3.49, 2.82, 5.87], [4.59, 4.5, 3.24], [2.79, 7.46, 8.49], [10.17, 6.1, 2.62], [3.96, 9.26, 7.35], [9.67, 3.43, 2.83], [7.67, 1.27, 4.07], [1.05, 8.89, 2.5], [5.16, 9.91, 3.53], [6.8, 5.14, 9.08], [10.07, 3.7, 8.7], [4.0, 1.94, 2.46], [5.49, 7.46, 8.56], [3.86, 0.42, 5.21], [8.52, 5.41, 7.43], [5.33, 3.84, 0.44], [10.19, 2.4, 0.71], [5.67, 7.73, 5.72], [2.97, 8.1, 5.52]], "Ti": [[2.57, 1.18, 8.92], [7.46, 9.08, 0.19], [3.61, 0.45, 3.28]]}}, "density": {"method": "The volume that VASP's r²SCAN+rVV10 gave after the learned potential's quench.", "known_error": "It was 4% from the measured density (root mean square) in 45 oxide glasses and dense films.", "g_per_cm3": 7.44}, "thermal_conductivity": {"method": "Calculated by the harmonic theory of Allen and Feldman, in r²SCAN+rVV10 without spin, by our plane-wave PAW DFT code. That relaxed the cell's atoms again at its volume, to 0.003 eV/Å, and found its force constants by perturbation theory, at 500 eV and Γ. They were interpolated to 4×4×4 wavevectors, with the long-ranged forces of the Born charges. A mode's diffusivity sums its couplings to the others by the heat flux, and we gave that sum's delta function a Gaussian's standard deviation of 1.2 meV, which is four spacings of the lower half of the modes. The modes have Bose–Einstein statistics, and the structure is frozen at every temperature. Anharmonicity, the long free paths of sound waves, any electrons' heat and a film's interfaces are left out.", "known_error": "It usually reads low, and it failed its check on films. For about 55 bulk oxide glasses at room temperature, it gave a median 0.8 of the measured value, and 0.65 to 1.1 for eight in ten. About a quarter of those were measured as diffusivities, which we multiplied by our own heat capacities. For 19 oxide and nitride films the median was 0.8 too, but that range was 0.5 to 1.6, and it predicted the changes between one laboratory's films no better than assuming none. In–Zn and In–Ga–Zn oxides read 0.45 to 0.75, and no oxide of Hf or Zr could be checked. Other temperatures are nearly unchecked, and the cold values can be much lower still, as Si₃N₄'s was at 100 K.", "at_300_k_w_per_m_k": 0.752, "along_x_y_and_z_at_300_k_w_per_m_k": [0.756, 0.745, 0.754], "by_temperature_w_per_m_k": {"100 K": 0.344, "150 K": 0.486, "200 K": 0.601, "250 K": 0.687, "300 K": 0.752, "400 K": 0.835, "500 K": 0.883, "600 K": 0.912}}, "dielectric_response": {"method": "Perturbation theory in r²SCAN+rVV10 by our DFT code, on a shifted 2×2×2 mesh, with the ions' part from the harmonic modes at Γ. One soft mode can dominate that part in a cell.", "known_error": "These weren't themselves checked against measurements. In 356 oxide cells both constants were a median 2% above those of a method in VASP, whose static constant erred by about 25% against measured oxides. That one was 1.6 to 1.8 times too high for five of nine films with much La or Zr, and only 0.4 to 0.6 of the four highest measured constants, those of Nb₂O₅, SrTa₂O₆, LaLuO₃ and a bismuth borate.", "electronic_dielectric_constant": 3.95, "static_dielectric_constant": 16.9, "mean_born_charges_e": {"Al": 2.99, "Hf": 4.86, "O": -2.34, "Ti": 4.61}}, "run_times": ["r²SCAN+rVV10 relaxation, perturbation theory with a field and Allen–Feldman sums in our DFT code (101 atoms): 658 s on 16 vCPUs (AMD EPYC)."]}